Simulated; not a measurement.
{"formula": "Sc2CoPd", "space_group": "P4/mmm", "property": "relaxed structure and formation energy", "method": {"name": "r²SCAN", "program": "dft", "known_error": "On magnetic metals in our tests, it missed measured formation enthalpies by 0.08 eV per atom and volumes by 2% on average. Its competing phases and elements may have used one too. Put on one zero, their energies agreed within 0.13 meV per atom in nine of ten, but about one magnetic run in fifty ended in another state."}, "notes": ["A learned potential took the relaxation's first steps, and DFT finished it. No distortion of lower symmetry was looked for, except any that an order of spins or orbitals brings, so the crystal may be unstable against one.", "The hull is built from a list of measured and predicted phases of these elements, in the same method. Most of those were relaxed by a learned potential and then loosely by DFT, which in a few left the potential's cell as it was.", "In our tests the cohesive energies of 22 transition metals missed by 0.4 eV per atom on average, and a compound carries its elements' errors in proportion.", "The states at the Fermi level are averaged over about 0.1 eV.", "r²SCAN puts the magnetic metals Cr, Fe and Co too low in energy beside many of their compounds, so one that has been made can seem unstable, most of all where that element is among its competing phases. In our tests, the formation energies of CoSb, Co₂P, Zr₂Co, HfCo₂, FeGe, FeSi and Cr₃Si lay about 0.1 to 0.2 eV per atom above measured ones, but those of Pt's alloys with Cr or Fe (CrPt₃, FePt, FePt₃ and Fe₃Pt) lay about as far below.", "r²SCAN can give a metal moments that are too large, or that the real one lacks, and can choose the wrong order."], "caution": "Some of these results are doubtful; see the notes after them.", "values": {"formation_energy_eV_per_atom": -0.637, "energy_above_hull_meV_per_atom": 0, "cohesive_energy_eV_per_atom": 4.86, "band_gap_eV": 0.0, "states_at_fermi_level_per_eV_per_atom": 0.41, "unenhanced_sommerfeld_coefficient_mJ_per_K2_per_mol_of_atoms": 0.96, "density_g_per_cm3": 6.33, "volume_Å3_per_atom": 16.74, "magnetic_order": "ferromagnetic", "kind_of_order_is_decided_in_this_method": true, "net_moment_μB_per_formula_unit": 0.74, "dimensions_of_bonding": 3, "is_polar": false, "nearest_neighbours_Å": {"Sc–Co": 2.74, "Sc–Pd": 2.84}, "neighbours": {"Sc": "4 Co at 2.74 Å, 4 Pd at 2.84 Å and 6 Sc (1 at 3.05, 4 at 3.23 and 1 at 3.39 Å)", "Co": "8 Sc at 2.74 Å, 2 Pd at 3.22 Å and 4 Co at 3.23 Å", "Pd": "8 Sc at 2.84 Å, 2 Co at 3.22 Å and 4 Pd at 3.23 Å"}, "lowest_mixture_of_other_formulas": [{"formula": "Sc3Co2Pd", "space_group": "P4/mmm", "share_of_atoms": 0.5, "formation_energy_eV_per_atom": -0.53, "structure_is_from": "Alexandria"}, {"formula": "Sc3CoPd2", "space_group": "P4/mmm", "share_of_atoms": 0.5, "formation_energy_eV_per_atom": -0.721, "structure_is_from": "Alexandria"}], "energy_above_that_mixture_meV_per_atom": -12}, "structure": {"cell": {"a": 3.226, "c": 6.434}, "sites": [["Sc", "2g", 0, 0, 0.2369], ["Co", "1c", 0.5, 0.5, 0], ["Pd", "1d", 0.5, 0.5, 0.5]], "relaxed_in": "r²SCAN", "before_relaxation": {"source": "a calculated one from the Alexandria database", "space_group": "P4/mmm", "cell": {"a": 3.196, "c": 6.522}, "sites": [["Sc", "2g", 0, 0, 0.2351], ["Co", "1c", 0.5, 0.5, 0], ["Pd", "1d", 0.5, 0.5, 0.5]]}}, "notes_on_the_results": {"notes": ["The formation energy is relative to hcp Sc (ferromagnetic in r²SCAN, unlike the real metal; the moments lower it by about 40 meV per atom), ferromagnetic fcc Co (lower in r²SCAN than its usual form) and fcc Pd (ferromagnetic in r²SCAN, unlike the real metal; the moments lower it by about 10 meV per atom).", "Learned potentials relaxed some other structures of this formula and put them higher, and DFT didn't calculate them, so one may still be lower. The nearest is in space group Fm-3m, and is estimated to lie about 40 meV per atom higher.", "The relaxed crystal is itself among the listed phases, one from Alexandria."]}, "run_times": {"relaxation_and_ground_state": ["The learned potential PET-OMat, first guess at the structure, which DFT may not use (4 atoms): 13 s on 4 vCPUs (AMD EPYC).", "r²SCAN single point, 12 runs: from 7 s (4 atoms, 648 k-points, light settings) to 30 s (16 atoms, 162 k-points, spin-polarised, light settings) on 4 vCPUs (AMD EPYC), summing to 3.4 min.", "r²SCAN single point (16 atoms, 900 k-points, spin-polarised): 53 s on 16 vCPUs (AMD EPYC).", "r²SCAN relaxation (4 atoms, 576 k-points, spin-polarised, 5 steps): 12 s on 4 vCPUs (AMD EPYC).", "r²SCAN relaxation, 7 runs (spin-polarised): from 13 s (8 atoms, 256 k-points, 5 steps) to 65 s (16 atoms, 900 k-points, 4 steps) on 16 vCPUs (AMD EPYC), summing to 3.4 min.", "r²SCAN single point with band energies (4 atoms, 3,600 k-points, bands at 277 k-points, spin-polarised): 15 s on 16 vCPUs (AMD EPYC).", "Together these used 87 vCPU-minutes."]}}